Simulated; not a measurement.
{"formula": "Ta4CoAs", "space_group": "I422", "property": "magnetic ground state among collinear orders", "method": {"name": "r²SCAN", "program": "dft", "known_error": "On metals of V to Ni other than oxides and halides in our tests, it told rightly whether a magnet has a net moment or is an antiferromagnet in 82 of 96, made strong magnets' net moments 14% too large on average, and gave moments to 13 of 22 that have no magnetic order. Its competing phases and elements may have used any of our builds. Put on one zero, their energies agreed within 0.13 meV per atom in nine of ten, but about one magnetic run in fifty ended in another state."}, "notes": ["The moments are spins alone, and a site's is that within a sphere whose radius is about 0.4 of its atom's shortest bond.", "The values with spin–orbit coupling rest on a further run, with no atom moved and the spins started along c. All the others leave it out.", "Plain r²SCAN's moments in the antiferromagnetic metals that we tested were about right where the measured ones are large, but 1 to 2 μB too high where those are about 2 μB or less. Plain r²SCAN also gives moments, small or large, to many metals that have no magnetic order."], "caution": "Some of these results are doubtful; see the notes after them.", "values": {"magnetic_order": "antiferromagnetic", "kind_of_order_is_decided_in_this_method": false, "net_moment_μB_per_formula_unit": 0.0, "site_moments_μB": {"Co": [0.41, -0.41]}, "with_spin_orbit": {"sizes_of_spin_moments_μB": {"Co": 0.45}}, "without_it_on_the_same_k_points": {"sizes_of_spin_moments_μB": {"Co": 0.51}}, "list_of_orders": [{"order": "the ground state's order (spins opposed in all of the Co–Co pairs at 4.99 Å and half at 5.04 Å)", "energy_meV_per_magnetic_atom": -1.2}, {"order": "no moments", "energy_meV_per_magnetic_atom": 0}]}, "structure": {"cell": {"a": 6.191, "c": 4.994}, "sites": [["Ta", "8j", 0.1593, 0.6593, 0.25], ["Co", "2a", 0, 0, 0], ["As", "2b", 0, 0, 0.5]], "relaxed_in": "r²SCAN", "starting_structure": "a calculated one, made by putting other elements into a structure from the Materials Project or the Crystallography Open Database and relaxing it with the learned potential PET-OMat"}, "ground_state": {"method": "r²SCAN", "program": "dft", "energy_above_hull_meV_per_atom": 0}, "notes_on_the_results": {"notes": ["By their coarse meshes of k-points, the list's energies can be several meV off.", "The magnetic order is undecided, since the lowest states are too close to rank with confidence. The values are for one of them. Spins are opposed in all of the Co–Co pairs at 4.99 Å and in half at 5.04 Å. The spins form alternating (101) layers, 3.9 Å apart. Only some starts reach its moments, and DFT often gives such a metal moments that the real one lacks, so this one's may not be real.", "This is the lowest state found from seven collinear starts. The list's distances and energies, per Co, are from rougher runs with fewer k-points, on the structure relaxed from parallel spins. With the full k-points, and relaxed only where that promised a gain, this state lies 0.7 meV per Co below the state without moments. Relaxing this order promised next to no gain, so its structure is the one to which the parallel start relaxed."]}}